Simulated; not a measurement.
{"formula": "BaSrCuGe3", "space_group": "Fmmm", "property": "Bader charges", "method": {"name": "r²SCAN, with Bader's analysis of the density", "program": "our DFT code", "known_error": "In our tests on over 100 crystals, our DFT code's and VASP's mean charges of an element differed by 0.01 e in the median, and by about 0.3 e at most, in perchlorates, where our DFT code's match a calculation with all the electrons."}, "notes": ["A Bader charge is not an oxidation state: in a salt it's usually smaller, and in an alloy it also counts how the atoms share the space.", "Our own script averages the atoms' charges, and gives any maximum of the density on a bond between two like atoms of a non-metal or metalloid to those atoms.", "Electrons between the atoms, as in an electride, count as an atom's unless the density has a maximum there."], "values": {"mean_charges_e": {"Ba": 1.23, "Sr": 1.41, "Cu": -0.34, "Ge": -0.76}, "mean_basin_volumes_Å3": {"Ba": 27.2, "Sr": 20.8, "Cu": 20.7, "Ge": 27.8}}, "structure": {"cell": {"a": 8.552, "b": 9.698, "c": 14.682}, "sites": [["Ba", "8h", 0, 0.2438, 0], ["Sr", "8f", 0.25, 0.25, 0.25], ["Cu", "8i", 0, 0, 0.333], ["Ge", "8i", 0, 0, 0.1722], ["Ge", "16n", 0.2442, 0, 0.4135]], "relaxed_in": "r²SCAN", "starting_structure": "a calculated one from the Open Quantum Materials Database"}, "ground_state": {"method": "r²SCAN", "program": "our DFT code", "energy_above_hull_meV_per_atom": 0, "magnetic_order": "none"}, "run_times": {"this_property": ["Our DFT code, r²SCAN single point with Bader charges (12 atoms, 288 k-points): 15 s on 16 vCPUs (Intel Xeon)."]}}